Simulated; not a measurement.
{"material": "HfO2 with Sn on 3.12% of the cation sites, stress-free", "series": ["HfO2 with 1 X on cation sites, in a cell of 32 formula units, stress-free: the element X changes", "HfO2 with n Sn on cation sites, in a cell of 32 formula units, stress-free: the number n changes"], "method": "Plane-wave PAW DFT in our DFT code, with static nuclei, in a neutral periodic cell of 32 formula units, Hf31SnO64. Structures were searched with the learned potential PET-MAD, which also proposed the steps, and relaxed on r²SCAN+rVV10's forces at the k-point (¼, ¼, ¼). Values in r²SCAN, PBEsol and LDA are each relaxed again in that functional, on its own lattice, and HSE06's are single points on the r²SCAN+rVV10 structures. Energies, gaps and charges are taken on four k-points that include Γ, after a search for lower electronic states, which also tries spin in the main method, and in the others if the gap is narrow. A gap is between the last filled and the first empty level there, a defect's included. The smooth cutoff is centred at 570 eV, or 510 eV in HSE06. The cell's edges are free and its angles held. The polar phase's long axis is a, its polar and spacer layers alternate along b, and its polar axis is c. Space groups are those of the pure oxides. The starting state was tested for a plateau by relaxing its atoms further, towards 0.001 eV/Å, and then its cell if they moved, and any fall of over 0.5 meV per formula unit was kept. The reversed states and any minimum on a route weren't tested so. The cations are in one fixed quasi-random arrangement. Coordinations are Hoppe's effective ones, with their weighted bond lengths. The dopants' and vacancies' sites aren't searched again in the reversed state, so it can differ in energy. Uniform reversal is a climbing elastic band on which the rows of anions along c are held in step, as is the ions' net shift along a and b. The atoms are otherwise free. A barrier is its top over the starting state. That top wasn't tested for a second unstable direction, so a lower way may lie beside it. The polarisation is half the charge that a reversal moves along c, by Berry phases. Those phases, and the images' and the reversed state's energies, are at (¼, ¼, ¼). The steepest slope is the field along c at which the band's own path would run downhill throughout. Nothing is relaxed in a field, so it only estimates the intrinsic coercive field. Real films switch by nuclei and moving walls, at lower fields. The free path holds no atoms, and its barrier depends on the cell's size. It was searched with PET-MAD, on which its way between the saddles rests. The other methods have only the saddle that is highest in the main one.", "known_errors": ["The checks against measurements give mean differences, for r²SCAN+rVV10 unless another method is named. Our marks were set beforehand. A value's is in brackets, and changes between compositions or stresses have to be within 50% of their size, with 80% going the right way.", "The polarisation by the tetragonal route, against spontaneous ones inferred from Y-doped HfO2 films: 12% off on 3 values (mark 20%). This met our marks.", "That polarisation, against √3 times the remanent one of (111) HfO2 films with Ce, Y or Zr: 2.1 times as large on 5 values (mark 20%); the changes are 46% off; 2 of 2 go the right way. This missed our marks. A remanent value counts only the part of a film that is polar and switches.", "The steepest slope of a uniform reversal's energy against its polarisation, on the route where it's least, against the coercive fields along c of (111) HfO2 films with Ce, Y or Zr: 7.7 times as large on 5 values (mark 50%). This missed our marks. Films switch by nuclei and moving walls.", "Barriers have no measured values. Other dopants weren't checked, nor the effects of vacancies or strain.", "VASP's r²SCAN+rVV10 differs by 4% on 22 barriers (of 74 meV per formula unit on average).", "In undoped crystals, on 24 barriers (of 106 meV per formula unit on average), the differences from the RPA are 5% for r²SCAN+rVV10, 7% for r²SCAN, 5% for PBEsol, 9% for LDA and 12% for HSE06.", "The free path is searched twice, the second time harder, and the lower sound one is kept. ", "Our DFT code warns that the Berry phases' mesh is coarse, but 2×2×4 k-points changed 15 polarisations by 0.3% at most.", "Another quasi-random arrangement of the dopants changed 48 uniform barriers by 11% on average, and 37 meV per formula unit at most."], "starting_state": {"r²SCAN+rVV10": {"a_b_c_A": [5.233, 5.017, 5.044], "volume_per_cation_site_A3": 33.11, "by_element": {"Sn": {"coordination": 6.6, "bond_A": 2.118, "bader_charge_e": 2.6}, "Hf": {"coordination": 6.8, "bond_A": 2.132, "bader_charge_e": 2.73}, "O": {"coordination": 3.4, "bond_A": 2.13, "bader_charge_e": -1.36}}, "mean_anion_shifts_from_fluorite_A": {"tetragonal_along_a": 0.353, "polar_along_c": 0.284, "antipolar_along_c": 0.286}}, "gap_eV": {"r²SCAN+rVV10": 4.51, "HSE06": 5.61}}, "uniform_reversal": {"by the tetragonal structure": {"motion": "The threefold oxygens go back through their fluorite sites, and the same layers end polar.", "barrier_meV_per_formula_unit": {"r²SCAN+rVV10": 83.8, "r²SCAN": 82.5, "PBEsol": 76.9, "LDA": 75.7, "HSE06": 77.1}, "polarisation_uC_per_cm2": {"r²SCAN+rVV10": 53.4, "r²SCAN": 51.2, "PBEsol": 53.7, "LDA": 56.2}, "steepest_slope_as_a_field_there_and_back_MV_per_cm": {"r²SCAN+rVV10": [18.3, 20.1], "r²SCAN": [17.8, 20.5], "PBEsol": [17.8, 18.7], "LDA": [19.0, 19.1]}, "reversed_state's_energy_meV_per_formula_unit": {"r²SCAN+rVV10": 0.0, "r²SCAN": 0.0, "PBEsol": 0.0, "LDA": 0.0}, "r²SCAN+rVV10": {"tetragonal_minimum": "yes", "anions'_mean_travel_against_the_cations_A": 0.568, "effective_charge_of_an_anion_over_that_travel_e": -1.94, "images": {"charge_switched_uC_per_cm2": [0.0, 7.2, 14.2, 21.4, 29.2, 37.2, 53.4, 72.5, 78.9, 85.9, 92.8, 99.6, 106.8], "energy_meV_per_formula_unit": [0.0, 9.2, 31.8, 58.2, 76.7, 81.4, 78.4, 83.8, 80.0, 62.9, 35.0, 10.2, 0.0], "largest_force_left_eV_per_A": 0.03}}, "top": {"r²SCAN+rVV10": {"a_b_c_A": [5.2, 5.051, 5.054], "volume_per_cation_site_A3": 33.19, "by_element": {"Sn": {"coordination": 5.1, "bond_A": 2.051, "bader_charge_e": 2.58}, "Hf": {"coordination": 6.4, "bond_A": 2.127, "bader_charge_e": 2.74}, "O": {"coordination": 3.2, "bond_A": 2.125, "bader_charge_e": -1.37}}, "mean_anion_shifts_from_fluorite_A": {"tetragonal_along_a": 0.292, "polar_along_c": -0.093, "antipolar_along_c": -0.05}}, "gap_eV": {"r²SCAN+rVV10": 4.77, "HSE06": 5.88}}}, "with the layers changing roles": {"motion": "The spacer layers turn polar as the polar ones turn into spacers. Halfway is the Pbcn structure, or the tetragonal one where the antipolar shift vanishes.", "barrier_meV_per_formula_unit": {"r²SCAN+rVV10": 81.4, "r²SCAN": 54.7, "PBEsol": 79.7, "HSE06": 41.0}, "HSE06_along_the_band": {"about": "The r²SCAN+rVV10 top is image 4, where the start is 0. HSE06 was run on each inner image whose r²SCAN+rVV10 energy over the start is positive and exceeds 80% of HSE06's at that top, and its highest counts as its top. Its own path wasn't relaxed.", "energy_by_image_meV_per_formula_unit": {"2": 27.8, "3": 41.0, "4": 37.7, "5": 6.4, "6": -16.3, "7": 6.1, "8": 37.8, "9": 41.0, "10": 27.8}}, "polarisation_uC_per_cm2": {"r²SCAN+rVV10": 53.4, "r²SCAN": 51.2, "PBEsol": 53.7, "LDA": 56.2}, "steepest_slope_as_a_field_there_and_back_MV_per_cm": {"r²SCAN+rVV10": [15.6, 15.7], "r²SCAN": [18.7, 18.8], "PBEsol": [15.2, 15.3], "LDA": [20.8, 20.8]}, "reversed_state's_energy_meV_per_formula_unit": {"r²SCAN+rVV10": -0.1, "r²SCAN": -0.1, "PBEsol": -0.1, "LDA": -0.1}, "antipolar_shift_near_halfway_A": {"r²SCAN+rVV10": 0.4, "r²SCAN": 0.4, "PBEsol": 0.4, "LDA": 0.39}, "r²SCAN+rVV10": {"anions'_mean_travel_against_the_cations_A": 0.568, "effective_charge_of_an_anion_over_that_travel_e": -1.94, "images": {"charge_switched_uC_per_cm2": [0.0, 10.1, 21.4, 30.8, 37.6, 47.8, 53.3, 59.0, 69.2, 76.0, 85.4, 96.6, 106.8], "energy_meV_per_formula_unit": [0.0, 14.7, 49.5, 74.6, 81.4, 66.4, 54.0, 66.2, 81.4, 74.6, 49.6, 14.9, -0.1], "largest_force_left_eV_per_A": 0.03}}, "top": {"r²SCAN+rVV10": {"a_b_c_A": [5.5, 4.993, 5.117], "volume_per_cation_site_A3": 35.13, "by_element": {"Sn": {"coordination": 5.9, "bond_A": 2.064, "bader_charge_e": 2.61}, "Hf": {"coordination": 5.8, "bond_A": 2.086, "bader_charge_e": 2.74}, "O": {"coordination": 2.9, "bond_A": 2.085, "bader_charge_e": -1.37}}, "mean_anion_shifts_from_fluorite_A": {"tetragonal_along_a": 0.478, "polar_along_c": 0.096, "antipolar_along_c": 0.311}}, "gap_eV": {"r²SCAN+rVV10": 5.04, "HSE06": 6.18}}}, "across the cation planes": {"motion": "The threefold oxygens go on through a plane of cations, by the Pbcm structure. That moves charge the opposite way to the other two routes.", "barrier_meV_per_formula_unit": {"r²SCAN+rVV10": 167.1, "r²SCAN": 181.4, "PBEsol": 169.7, "LDA": 165.4, "HSE06": 198.9}, "polarisation_uC_per_cm2": {"r²SCAN+rVV10": 68.7, "r²SCAN": 70.2, "PBEsol": 68.4, "LDA": 68.0}, "steepest_slope_as_a_field_there_and_back_MV_per_cm": {"r²SCAN+rVV10": [17.3, 17.2], "r²SCAN": [18.1, 18.0], "PBEsol": [17.6, 17.6], "LDA": [18.0, 18.0]}, "reversed_state's_energy_meV_per_formula_unit": {"r²SCAN+rVV10": 0.1, "r²SCAN": 0.1, "PBEsol": 0.1, "LDA": 0.1}, "r²SCAN+rVV10": {"anions'_mean_travel_against_the_cations_A": 0.693, "effective_charge_of_an_anion_over_that_travel_e": -2.05, "images": {"charge_switched_uC_per_cm2": [0.0, 7.9, 18.9, 33.4, 50.3, 68.7, 87.0, 103.9, 118.4, 129.4, 137.3], "energy_meV_per_formula_unit": [0.0, 10.5, 44.0, 95.6, 145.6, 167.0, 145.6, 95.7, 44.1, 10.5, 0.1], "largest_force_left_eV_per_A": 0.05}}, "top": {"r²SCAN+rVV10": {"a_b_c_A": [5.261, 4.976, 4.93], "volume_per_cation_site_A3": 32.27, "by_element": {"Sn": {"coordination": 5.9, "bond_A": 2.08, "bader_charge_e": 2.59}, "Hf": {"coordination": 6.1, "bond_A": 2.113, "bader_charge_e": 2.72}, "O": {"coordination": 3.1, "bond_A": 2.099, "bader_charge_e": -1.36}}, "mean_anion_shifts_from_fluorite_A": {"tetragonal_along_a": 0.369, "polar_along_c": 0.616, "antipolar_along_c": 0.616}}, "gap_eV": {"r²SCAN+rVV10": 4.55, "HSE06": 5.55}}}}, "easiest_uniform_route": {"r²SCAN+rVV10": "with the layers changing roles", "r²SCAN": "with the layers changing roles", "PBEsol": "by the tetragonal structure", "LDA": "by the tetragonal structure", "HSE06": "with the layers changing roles"}, "lowest_free_path_found": {"search": "PET-MAD relaxed 14 paths, towards 3 reversed states. The one that was kept, by its r²SCAN+rVV10 top, began as the route across the cation planes, taken by single rows of oxygen. It has 6 high summits in PET-MAD, of which r²SCAN+rVV10 refined 2.", "barrier_meV_per_formula_unit": {"r²SCAN+rVV10": 60.7, "PBEsol": 59.6, "LDA": 59.1}, "r²SCAN+rVV10": {"barrier_eV_per_cell": 1.94, "barrier_over_the_lowest_uniform_one": 0.75, "rows_of_oxygen_at_the_top": {"under a fifth of the way": 5, "on their way": 3, "over four fifths of the way": 0}}, "top": {"r²SCAN+rVV10": {"a_b_c_A": [5.226, 4.99, 5.037], "volume_per_cation_site_A3": 32.84, "by_element": {"Sn": {"coordination": 6.7, "bond_A": 2.123, "bader_charge_e": 2.6}, "Hf": {"coordination": 6.7, "bond_A": 2.129, "bader_charge_e": 2.73}, "O": {"coordination": 3.4, "bond_A": 2.126, "bader_charge_e": -1.36}}, "mean_anion_shifts_from_fluorite_A": {"tetragonal_along_a": 0.352, "polar_along_c": 0.448, "antipolar_along_c": 0.453}}, "gap_eV": {"r²SCAN+rVV10": 4.61, "HSE06": 5.69}}}, "changes": {"from": "HfO2, stress-free", "the barrier to uniform reversal by the tetragonal structure, in meV per formula unit": {"r²SCAN+rVV10": -1.8, "r²SCAN": -2.1, "PBEsol": -2.9, "LDA": -3.2, "HSE06": -3.1, "methods_agree_on_the_sign": "too close to tell"}, "the barrier to uniform reversal with the layers changing roles, in meV per formula unit": {"r²SCAN": -10.8, "HSE06": -11.0, "methods_agree_on_the_sign": "yes"}, "the barrier to uniform reversal across the cation planes, in meV per formula unit": {"r²SCAN+rVV10": -0.6, "r²SCAN": -0.6, "PBEsol": -0.8, "LDA": -0.8, "HSE06": -1.2, "methods_agree_on_the_sign": "too close to tell"}, "the barrier on the lowest free path found, in meV per formula unit": {"r²SCAN+rVV10": -0.2, "r²SCAN": 0.0, "PBEsol": -0.4, "LDA": -0.6, "HSE06": -0.1, "methods_agree_on_the_sign": "too close to tell"}, "the polarisation that reverses by the tetragonal structure, in μC/cm²": {"r²SCAN+rVV10": -0.5, "r²SCAN": -1.0, "PBEsol": -0.7, "LDA": -0.7, "methods_agree_on_the_sign": "yes"}, "the polarisation that reverses across the cation planes, in μC/cm²": {"r²SCAN+rVV10": 0.5, "r²SCAN": 0.9, "PBEsol": 0.7, "LDA": 0.6, "methods_agree_on_the_sign": "yes"}}, "r²SCAN+rVV10_structure_at_the_top_with_the_layers_changing_roles": {"cell_A": [[11.001, 0.0, 0.0], [0.0, 9.985, 0.0], [0.0, 0.0, 10.233]], "fractional_positions": {"Sn": "0.0308 0.0003 0.0167", "Hf": "0.0226 0.0050 0.5107; 0.9780 0.2448 0.2606; 0.9725 0.2472 0.7633; 0.0246 0.5036 0.0123; 0.0225 0.5027 0.5130; 0.9754 0.7448 0.2632; 0.9752 0.7502 0.7636; 0.2289 0.0026 0.2643; 0.2238 0.0037 0.7608; 0.2747 0.2488 0.0139; 0.2736 0.2461 0.5112; 0.2259 0.5034 0.2636; 0.2247 0.5026 0.7617; 0.2745 0.7454 0.0124; 0.2737 0.7463 0.5125; 0.5233 0.0018 0.0138; 0.5238 0.0048 0.5108; 0.4780 0.2471 0.2620; 0.4739 0.2469 0.7619; 0.5240 0.5042 0.0115; 0.5246 0.5028 0.5127; 0.4768 0.7459 0.2631; 0.4752 0.7474 0.7619; 0.7275 0.0031 0.2619; 0.7233 0.0040 0.7623; 0.7728 0.2479 0.0131; 0.7744 0.2457 0.5108; 0.7269 0.5031 0.2620; 0.7260 0.5039 0.7625; 0.7736 0.7484 0.0133; 0.7743 0.7473 0.5127", "O": "0.1598 0.1254 0.1170; 0.0945 0.1282 0.3675; 0.1589 0.1272 0.6170; 0.0820 0.1202 0.8651; 0.0745 0.3936 0.1764; 0.1774 0.3953 0.4278; 0.0719 0.3948 0.6778; 0.1759 0.3935 0.9265; 0.1599 0.6259 0.1173; 0.0908 0.6257 0.3676; 0.1608 0.6246 0.6159; 0.0896 0.6267 0.8665; 0.0737 0.8935 0.1809; 0.1776 0.8955 0.4272; 0.0726 0.8948 0.6746; 0.1764 0.8937 0.9275; 0.4096 0.1243 0.1169; 0.3443 0.1223 0.3677; 0.4086 0.1231 0.6169; 0.3343 0.1276 0.8652; 0.3244 0.3557 0.1789; 0.4279 0.3546 0.4270; 0.3226 0.3559 0.6754; 0.4265 0.3556 0.9277; 0.4100 0.6239 0.1171; 0.3410 0.6238 0.3669; 0.4107 0.6249 0.6160; 0.3402 0.6227 0.8668; 0.3243 0.8552 0.1768; 0.4270 0.8553 0.4271; 0.3215 0.8544 0.6782; 0.4257 0.8556 0.9270; 0.6592 0.1260 0.1169; 0.5940 0.1281 0.3671; 0.6587 0.1273 0.6164; 0.5840 0.1231 0.8660; 0.5746 0.3946 0.1760; 0.6775 0.3947 0.4266; 0.5726 0.3953 0.6782; 0.6764 0.3955 0.9270; 0.6596 0.6264 0.1170; 0.5915 0.6259 0.3671; 0.6606 0.6258 0.6167; 0.5897 0.6269 0.8664; 0.5741 0.8943 0.1783; 0.6774 0.8956 0.4271; 0.5718 0.8949 0.6754; 0.6756 0.8950 0.9276; 0.9103 0.1201 0.1134; 0.8448 0.1203 0.3678; 0.9091 0.1242 0.6170; 0.8303 0.1335 0.8613; 0.8243 0.3524 0.1796; 0.9286 0.3532 0.4258; 0.8230 0.3581 0.6736; 0.9253 0.3577 0.9279; 0.9089 0.6222 0.1169; 0.8413 0.6221 0.3682; 0.9113 0.6267 0.6171; 0.8392 0.6281 0.8660; 0.8228 0.8528 0.1794; 0.9275 0.8543 0.4275; 0.8223 0.8567 0.6773; 0.9259 0.8605 0.9291"}}, "run_times": ["tighter r²SCAN+rVV10 relaxations of the phases in our DFT code, 5 runs (96 atoms): 55 to 358 s each on 8 vCPUs (AMD EPYC, Intel Xeon).", "one route's r²SCAN+rVV10 relaxations and elastic bands in our DFT code, with starts and steps from PET-MAD, 3 runs (96 atoms): 925 to 1,695 s each on 8 vCPUs (AMD EPYC).", "a search for paths with PET-MAD, and its r²SCAN+rVV10 saddles in our DFT code, 2 runs (96 atoms): 1,154 to 1,824 s each on 16 vCPUs (AMD EPYC).", "r²SCAN+rVV10 single points in our DFT code, with a search for lower electronic states and Bader charges (96 atoms): 1,025 s on 16 vCPUs (AMD EPYC).", "the phases, bands and saddle relaxed again in r²SCAN, in our DFT code, with steps from PET-MAD (96 atoms): 2,945 s on 8 vCPUs (AMD EPYC).", "tighter r²SCAN relaxations of the phases in our DFT code (96 atoms): 767 s on 8 vCPUs (AMD EPYC).", "r²SCAN single points in our DFT code, with a search for lower electronic states (96 atoms): 694 s on 16 vCPUs (Intel Xeon 6975P-C).", "the phases, bands and saddle relaxed again in PBEsol, in our DFT code, with steps from PET-MAD (96 atoms): 1,744 s on 8 vCPUs (AMD EPYC).", "tighter PBEsol relaxations of the phases in our DFT code (96 atoms): 184 s on 8 vCPUs (AMD EPYC).", "PBEsol single points in our DFT code, with a search for lower electronic states (96 atoms): 181 s on 16 vCPUs (AMD EPYC).", "the phases, bands and saddle relaxed again in LDA, in our DFT code, with steps from PET-MAD (96 atoms): 2,687 s on 8 vCPUs (AMD EPYC).", "tighter LDA relaxations of the phases in our DFT code (96 atoms): 426 s on 8 vCPUs (Intel Xeon).", "LDA single points in our DFT code, with a search for lower electronic states (96 atoms): 145 s on 16 vCPUs (AMD EPYC).", "HSE06 single points in our DFT code, with a search for lower electronic states (96 atoms): 79 s on one H200.", "r²SCAN+rVV10 single points in our DFT code, with a search for lower electronic states and Berry phases (96 atoms): 1,518 s on 16 vCPUs (AMD EPYC).", "r²SCAN single points in our DFT code, with a search for lower electronic states and Berry phases (96 atoms): 1,436 s on 16 vCPUs (AMD EPYC).", "PBEsol single points in our DFT code, with a search for lower electronic states and Berry phases (96 atoms): 431 s on 16 vCPUs (AMD EPYC).", "LDA single points in our DFT code, with a search for lower electronic states and Berry phases (96 atoms): 575 s on 16 vCPUs (Intel Xeon).", "HSE06 single points in our DFT code, with a search for lower electronic states (96 atoms): 95 s on one H100."]}